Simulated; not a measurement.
{"formula": "C11H18O4", "space_group": "P2_1", "property": "effective masses", "method": {"name": "r²SCAN+rVV10 without spin–orbit coupling or phonons, as the bare bands' conductivity masses, averaged over each edge's carriers at 300 K", "program": "The DFT code and BoltzTraP2 26.3.1"}, "notes": ["A carrier's mass is the harmonic mean over directions.", "The distance to the next band is the least at one k-point, among the states within 0.1 eV of the edge.", "A density-of-states mass gives the effective density of states at 300 K, and can lie under the conductivity mass where a band isn't parabolic.", "Coordinates of k are in the reciprocal axes of the conventional cell.", "The remaining notes are on the crystal's structure and ground state.", "In a crystal of molecules, the gap in r²SCAN+rVV10 was typically 35 to 45% narrower than by G₀W₀ in our tests."], "caution": "The crystal's structure or ground state is in some doubt; see the notes after the results.", "values": {"electron_mass_mₑ": 9.2, "electron_masses_by_direction_mₑ": {"along b": 3.8, "at 3° from a": 27, "at 3° from the normal to the ab plane": 39}, "electron_density_of_states_mass_mₑ": 8.2, "effective_density_of_conduction_states_at_300_K_per_cm3": 5.9e+20, "conduction_bottom_at": "zone-boundary point k = (0.5, 0, 0)", "distance_to_the_next_conduction_band_eV": 0.01, "hole_mass_mₑ": 13, "hole_masses_by_direction_mₑ": {"along b": 8.0, "at 13° from a": 12, "at 13° from the normal to the ab plane": 38}, "hole_density_of_states_mass_mₑ": 8.0, "effective_density_of_valence_states_at_300_K_per_cm3": 5.7e+20, "valence_top_at": "Γ", "distance_to_the_next_valence_band_eV": 0.0}, "structure": {"cell": {"a": 6.287, "b": 9.233, "c": 9.171, "beta": 90.21}, "sites": [["C", "2a", 0.0373, 0, 0.3904], ["C", "2a", 0.047, 0.1122, 0.1413], ["C", "2a", 0.0846, 0.9761, 0.2324], ["C", "2a", 0.0746, 0.408, 0.5292], ["C", "2a", 0.0809, 0.0816, 0.979], ["C", "2a", 0.3136, 0.9183, 0.2064], ["C", "2a", 0.2985, 0.0145, 0.9482], ["C", "2a", 0.3371, 0.7869, 0.3019], ["C", "2a", 0.3437, 0.8833, 0.0449], ["C", "2a", 0.3203, 0.9772, 0.7874], ["C", "2a", 0.4532, 0.6994, 0.5295], ["H", "2a", 0.0248, 0.3931, 0.8092], ["H", "2a", 0.1009, 0.0984, 0.4388], ["H", "2a", 0.0722, 0.1851, 0.9204], ["H", "2a", 0.1202, 0.6445, 0.8439], ["H", "2a", 0.1081, 0.428, 0.4151], ["H", "2a", 0.1675, 0.5508, 0.143], ["H", "2a", 0.1402, 0.3137, 0.1443], ["H", "2a", 0.1389, 0.3097, 0.5769], ["H", "2a", 0.2095, 0.8914, 0.7564], ["H", "2a", 0.2376, 0.794, 0.0151], ["H", "2a", 0.2844, 0.0713, 0.719], ["H", "2a", 0.2951, 0.6897, 0.5767], ["H", "2a", 0.4283, 1.0001, 0.2421], ["H", "2a", 0.4154, 0.0983, 0.9765], ["H", "2a", 0.4309, 0.2328, 0.389], ["H", "2a", 0.4812, 0.941, 0.7621], ["H", "2a", 0.5064, 0.8461, 0.0249], ["H", "2a", 0.5034, 0.0963, 0.5196], ["O", "2a", 0.0905, 0.4919, 0.0718], ["O", "2a", 0.1859, 0.2231, 0.1901], ["O", "2a", 0.2525, 0.6703, 0.2784], ["O", "2a", 0.4506, 0.8132, 0.4213]], "relaxed_in": "r²SCAN+rVV10", "starting_structure": "a measured one from the Crystallography Open Database"}, "ground_state": {"method": "r²SCAN+rVV10", "program": "dft", "energy_above_hull_meV_per_atom": 156, "magnetic_order": "none"}, "notes_on_the_results": {"notes": ["The remaining notes are on the crystal's structure and ground state.", "Its volume ends 11% smaller and its cell's a ends 8% shorter than in the measured structure from which it began. The calculation leaves out thermal and zero-point expansion."], "on_the_method": {"known_error": "We have no test on crystals of molecules or on bands as narrow as its electrons' and holes', whose masses depend strongly on the functional, and whose real carriers often hop as small polarons."}}, "run_times": {"this_property": ["r²SCAN+rVV10 single point with band energies, 5 runs (66 atoms, 16 k-points): from 23 s (bands at 38 k-points) to 2.3 min (bands at 320 k-points) on 16 vCPUs, summing to 6.3 min.", "BoltzTraP2, band interpolation and Boltzmann transport (66 atoms, 8 bands, 346 irreducible k-points): 4 s on 4 vCPUs (AMD EPYC).", "Together these used 1.7 vCPU-hours."]}}